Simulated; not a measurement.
{"formula": "SrTe3O8", "space_group": "P4_2/m", "property": "point defect", "of": {"defect": "O vacancy", "site": ["O", "8k", 0.1852, 0.5901, 0.1947]}, "method": {"name": "r²SCAN supercell at one k-point, searched from several starting structures in PBEsol, corrected for its size, and set against HSE06's band edges", "program": "VASP 6.6.1, with our DFT code for the band edges and the permittivity, and pydefect 0.10.1 for the correction", "known_error": "Seven anion vacancies' levels were 0.6 eV from measured ones on average; formation energies were 0.5 eV off for Schottky and Frenkel pairs, nearly all in halides, and a like calculation of neutral oxygen vacancies was 0.8 eV off."}, "notes": ["The remaining notes are on the crystal's structure and ground state.", "The gap in r²SCAN is typically 20 to 30% too narrow, by our tests."], "caution": "Some of these results are doubtful; see the notes after them.", "values": {"host_band_gap_eV": 3.72, "stable_charges": [2, 0], "further_charges_may_be_stable": true, "transition_levels": [{"charges": "+2/0", "above_valence_band_eV": 1.44, "below_conduction_band_eV": 2.28}], "formation_energy_with_fermi_level_at_valence_band_top_eV": {"+2": -2.03, "+1": -0.4, "0": 0.84}, "formation_energy_with_fermi_level_in_mid_gap_eV": 0.84, "growth_for_these_energies": {"favours_the_defect": "most", "chemical_potentials_from_elements_at_0_K_eV": {"O": -1.27}, "in_equilibrium_with": ["solid TeO₂ from the Materials Project", "solid SrTe₂O₅ (structure by analogy)"]}, "opposite_growth": {"chemical_potentials_from_elements_at_0_K_eV": {"O": -1.1}, "in_equilibrium_with": ["O₂ gas at 1000 K and 1 bar"], "adds_to_formation_energy_eV": 0.17}, "capture_of_a_carrier": {"charge_before": 2, "captures": "electron", "zero_phonon_line_eV": 2.09, "relaxation_energy_eV": 1.2, "mean_phonon_energy_meV": 48, "huang_rhys_factor": 25.2, "classical_barrier_to_nonradiative_capture_eV": 0.17, "emission_peak_if_radiative_eV": 0.89, "emission_width_at_300_K_eV": 0.66}}, "structure": {"cell": {"a": 6.87, "c": 6.776}, "sites": [["Sr", "2e", 0, 0, 0.25], ["Te", "2c", 0, 0.5, 0], ["Te", "4j", 0.436, 0.2169, 0], ["O", "4j", 0.119, 0.2453, 0], ["O", "4j", 0.3231, 0.9541, 0], ["O", "8k", 0.1852, 0.5901, 0.1947]], "relaxed_in": "r²SCAN", "starting_structure": "a measured one from the Crystallography Open Database"}, "ground_state": {"method": "r²SCAN", "program": "our DFT code", "energy_above_hull_meV_per_atom": 0, "magnetic_order": "none"}, "notes_on_the_results": {"notes": ["Charges from +2 to −2 were calculated, in a supercell of 48 atoms whose images lie 9.6 Å apart. There, at one mean-value k-point, away from Γ, VASP relaxed 17 defect structures with PBEsol, and then, with r²SCAN, the best at each charge that the defect held. A relaxation stops, often at its first step in the second functional, once it is predicted to gain under 4 meV more in the first or 8 meV in the second, and that gain is counted. One that runs out of steps may have up to 50 meV left. The size correction (after Kumagai and Oba) uses a static permittivity of 19 to 30 by axis. Of three sites it is on the one that is lowest at a charge of 0, by 0.58 and 1.12 eV in PBEsol. Its other charges were started only there, and on another site its levels may differ.", "Aligned by the mean electrostatic potential, HSE06's valence-band top lies 0.51 eV below r²SCAN's, and its conduction-band bottom 0.28 eV above r²SCAN's, whose gap is 2.93 eV with the supercell's settings. These values leave out spin–orbit coupling, which narrows the ground state's gap by 0.03 eV. Unless it is said below, a deep level stays put while those edges move, so its depth changes by that edge's shift.", "The level (+2/0) takes more than one electron at once (negative U), and there the charge +1 lies 0.19 eV higher.", "At a charge of 0, its 2 nearest Te (at first 1.93 to 2.09 Å away) move by up to 0.1 Å outwards and 0.2 Å inwards. At a charge of +2, its 2 nearest Te (at first 1.93 to 2.09 Å away) move about 0.25 Å outwards. At a charge of −2, its 2 nearest Te (at first 1.93 to 2.09 Å away) move by up to 0.4 Å outwards and 0.2 Å inwards, and one O and one Te have formed a bond of 2.03 Å.", "At a charge of +2 the defect can capture an electron from the conduction-band bottom, which frees 2.09 eV. The atoms then move, by 4.0 amu^½ Å in mass-weighted distance, and give 1.20 eV to phonons, so the emission peaks at 0.89 eV. Of that relaxation, 0.25 eV is the correction for the cell's size, mostly for the ions' polarisation beyond it. The motion and its forces are only those within the cell. By the forces that set off that motion, the phonons' mean energy is 48 meV, and so the Huang–Rhys factor is 25. That makes the band 0.56 eV wide at half its height in the cold, and 0.66 eV at 300 K. The two states' parabolas cross 0.17 eV up, which is the classical barrier to capture without light. Any error in HSE06's gap passes into these energies. This capture is at the level (+2/+1), 1.63 eV above the valence-band top and 2.09 eV below the conduction-band bottom. That isn't among the levels above, since the state at a charge of +1 misses being stable by 0.19 eV where it comes nearest. In that state, with one unpaired electron and 83% of the atoms' spin on one Te and four O, its 2 nearest Te (at first 1.93 to 2.09 Å away) move about 0.1 Å outwards. Stiff modes rule the phonons' mean energy, so the Huang–Rhys factor is a lower bound. The electron is taken from its band's edge, though by this method it first traps itself in this crystal, by 0.70 eV, which would lower the zero-phonon line by as much. In our tests in GaN, this method's emission peaks were 0.15 to 0.9 eV too low.", "At a charge of −2, but for the move of the conduction-band bottom to HSE06's, electrons are bound hardly more deeply than in the perfect crystal, if at all, and may lie on the host. So that charge isn't counted. A separate search, for the crystal's doping limits, found this defect lower, with a formation energy at the valence-band top of 11.85 eV at a charge of −4, though perhaps on another site. So a stable charge or a level may be missing or wrong here. Whether a charge more negative than 0 is stable isn't known, since that turns on an energy that this method can't give.", "These numbers aren't settled, and are only for information. With the Fermi level at the valence-band top, the formation energy came out at 4.21 eV at a charge of −1 and 6.29 eV at −2. Counted from the valence-band top, the runs put the level (0/−2) at 2.72 eV.", "O₂ is taken as no richer than at 1000 K and 1 bar, and all else is at 0 K. With the Fermi level less than 1.02 eV above the valence-band top its energy is below zero, so it would form until it had pushed the Fermi level back.", "HSE06 often makes so wide a gap too narrow, by a few tenths of an eV or, in the widest, by over 2 eV, so levels may lie further from one edge or both than is given, and one just inside the true gap may be missed. The edges' error also passes into the formation energies of charged states, and of those with a shallow or localised carrier."]}, "run_times": {"this_property": ["Our DFT code, r²SCAN single point (24 atoms, 36 k-points): 11 s on 4 vCPUs (Intel Xeon).", "Our DFT code, HSE06 single point with band energies (24 atoms, 36 k-points, bands at 1 k-point): 76 s on 16 vCPUs (AMD EPYC).", "Our DFT code, r²SCAN single point with band energies (24 atoms, 54 k-points, bands at 4 k-points): 13 s on 4 vCPUs (AMD EPYC).", "Our DFT code, r²SCAN DFPT Γ-point phonons, permittivity and Born charges with their ground state (24 atoms, 36 k-points, further k-points of its own for the field's response): 92 s on 16 vCPUs (AMD EPYC).", "pydefect, finite-size charge corrections, 18 runs: 1 to 3 s each on 4 vCPUs (AMD EPYC), summing to 38 s.", "Its runs, timed or not, include those on the perfect crystal, and any on an element, but not those behind its hull of competing phases."]}}